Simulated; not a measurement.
{"formula": "LaCuO2", "space_group": "R-3m", "property": "phonon spectrum", "method": {"name": "harmonic phonons by finite displacements in r²SCAN", "program": "The DFT code for the forces and phonopy 4.13 for the interpolation, with our own scripts for the force constants and sums", "known_error": "In our tests of r²SCAN on insulators without moments, the highest optical frequency at Γ, without any longitudinal shift, was typically 1.3% from the measured one (91 crystals) and the entropy at 298 K 1.2% (62), with nine in ten within about 6 and 4%, but one soft polar mode was 30% too low."}, "notes": ["The force constants are from frozen waves at 8 distinct wavevectors, on a superlattice that is at least 14 Å across.", "The LO–TO splitting is from Born charges and ε∞ found by perturbation theory with r²SCAN.", "The optical frequencies at Γ are without the shift of the longitudinal modes.", "The sums over the modes are given whether or not the crystal survives to each temperature, and leave out anharmonicity and thermal expansion.", "An instability between the calculated wavevectors could be missed, as could a weak one to a uniform strain.", "The Debye temperature is that of a Debye spectrum with the same mean frequency, and can lie far from the usual one, which rests on the sound waves.", "The dispersion's lines are in the reciprocal axes of the conventional cell, and run from Γ up to the wave that doubles the primitive cell. A point with * is interpolated, which is least sure for the lowest branches, and can make a real mode imaginary. At ζ = 0 the longitudinal modes have their shift for that direction.", "Wavevectors q are in the reciprocal axes of the conventional cell.", "The remaining notes are on the crystal's structure and ground state.", "r²SCAN binds monovalent Cu in oxides too weakly against divalent Cu and the metal, by about 0.1 eV for each Cu atom in our test against measurement. So it makes Cu₂O unstable against CuO and Cu, though the real one is stable.", "r²SCAN puts Cu's and Ag's filled d levels too high, so such a compound's gap is typically 0.8 to 1.5 eV too narrow, and can close."], "values": {"has_imaginary_modes": false, "highest_frequency_cm-1": 709, "optical_frequencies_at_gamma_cm-1": [115, 115, 194, 282, 282, 302, 302, 618, 651], "highest_longitudinal_frequency_at_gamma_cm-1": 700, "frequencies_at_zone_boundary_cm-1": {"q = (0, 1/2, 1)": [22, 86, 91, 119, 147, 217, 275, 292, 301, 417, 604, 633], "q = (0, 0, 3/2)": [31, 31, 107, 107, 144, 194, 239, 239, 332, 332, 643, 709], "q = (1/2, 0, 1/2)": [73, 89, 97, 108, 163, 206, 265, 266, 312, 429, 597, 639]}, "dispersion_cm-1": {"(ζ, 0, 0)": {"ζ = 0": [0, 0, 0, 115, 133, 194, 282, 302, 302, 421, 618, 651], "ζ = 3/8*": [50, 80, 91, 115, 163, 202, 271, 275, 305, 428, 609, 631], "ζ = 3/4": [78, 79, 104, 106, 143, 182, 251, 294, 323, 385, 609, 668], "ζ = 9/8*": [51, 67, 108, 110, 113, 196, 249, 306, 325, 327, 629, 691], "ζ = 3/2": [22, 86, 91, 119, 147, 217, 275, 292, 301, 417, 604, 633]}, "(ζ, ζ, 0)": {"ζ = 0": [0, 0, 0, 115, 133, 194, 282, 302, 302, 421, 618, 651], "ζ = 1/6*": [39, 76, 94, 117, 170, 175, 277, 294, 295, 423, 622, 625], "ζ = 1/4": [48, 92, 92, 134, 168, 195, 254, 294, 302, 431, 602, 630], "ζ = 1/3*": [48, 92, 93, 145, 180, 186, 246, 295, 306, 433, 594, 634], "ζ = 1/2": [22, 86, 91, 119, 147, 217, 275, 292, 301, 417, 604, 633]}, "(0, 0, ζ)": {"ζ = 0": [0, 0, 0, 115, 115, 242, 282, 282, 302, 302, 651, 700], "ζ = 3/8*": [12, 12, 46, 114, 114, 237, 271, 271, 311, 311, 650, 702], "ζ = 3/4*": [23, 23, 89, 111, 111, 225, 255, 255, 322, 322, 647, 705], "ζ = 9/8*": [29, 29, 108, 108, 125, 207, 243, 243, 330, 330, 644, 708], "ζ = 3/2": [31, 31, 107, 107, 144, 194, 239, 239, 332, 332, 643, 709]}}, "density_of_states": {"bin_width_cm-1": 40, "percent_of_modes": [2, 9, 20, 8, 8, 3, 9, 15, 2, 1, 6, 0, 0, 0, 3, 10, 4, 1]}, "mean_frequency_cm-1": 268, "mean_frequency_by_element_cm-1": {"La": 129, "Cu": 163, "O": 391}, "debye_temperature_of_the_mean_frequency_K": 515, "widest_gap_cm-1": 160, "branch_groups": [{"branches": 10, "range_cm-1": [0, 434], "kinetic_energy_percent": {"O": 43, "La": 30, "Cu": 27}}, {"branches": 2, "range_cm-1": [594, 709], "kinetic_energy_percent": {"O": 86, "Cu": 13}}], "zero_point_energy_meV_per_atom": 49.9, "vibrational_free_energy_meV_per_atom": {"50 K": 49, "100 K": 46, "200 K": 31, "298 K": 6, "600 K": -107, "1000 K": -315}, "vibrational_entropy_J_per_K_mol_atoms": {"50 K": 3.4, "100 K": 9.4, "200 K": 19.9, "298 K": 27.7, "600 K": 43.5, "1000 K": 55.8}, "isochoric_heat_capacity_J_per_K_mol_atoms": {"50 K": 5.9, "100 K": 11.8, "200 K": 18.1, "298 K": 21.0, "600 K": 23.7, "1000 K": 24.5}, "isochoric_specific_heat_at_298_K_J_per_g_K": 0.358, "mean_on_site_force_constant_N_per_m": {"La": 176, "Cu": 193, "O": 170}, "rms_displacement_along_one_axis_at_298_K_Å": {"La": 0.094, "Cu": 0.116, "O": 0.1}, "rms_displacement_along_one_axis_at_0_K_Å": {"La": 0.036, "Cu": 0.05, "O": 0.059}, "rms_displacement_by_axis_at_298_K_Å": {"La": {"c": 0.126, "perpendicular to c": 0.074}, "Cu": {"c": 0.086, "perpendicular to c": 0.129}, "O": {"c": 0.09, "perpendicular to c": 0.104}}}, "measured": ["The measured highest Raman-active phonon that isn't an LO mode is 652 cm⁻¹, by Raman scattering, on a polycrystal (Garg and Rao, Crystals, 2018).", "A measured frequency includes anharmonicity, which a harmonic one leaves out, and a mode that the measurement doesn't see can lie higher.", "Measured: highest zone-centre phonon 652 cm⁻¹ (3-layer polytype, powder, Raman)."], "structure": {"cell": {"a": 3.853, "c": 16.889}, "sites": [["La", "3a", 0, 0, 0], ["Cu", "3b", 0, 0, 0.5], ["O", "6c", 0, 0, 0.3937]], "relaxed_in": "r²SCAN", "starting_structure": "a measured one from the Crystallography Open Database"}, "ground_state": {"method": "r²SCAN", "program": "dft", "energy_above_hull_meV_per_atom": 19, "magnetic_order": "none"}, "notes_on_the_results": {"notes": ["The zone's boundary is listed only where a wave doubles the cell. The softest mode there has 61% of its kinetic energy on La and 31% on Cu."]}, "run_times": {"this_property": ["r²SCAN single point, 34 runs: from 5 s (4 atoms, 256 k-points) to 43 s (16 atoms, 64 k-points) on 4 vCPUs, summing to 14 min.", "r²SCAN DFPT permittivity and Born charges with their ground state (4 atoms, 196 k-points, further k-points of its own for the field's response): 17 s on 4 vCPUs (AMD EPYC).", "phonopy, phonon spectrum and thermal properties from given force constants (4 atoms): 3 s on 4 vCPUs (AMD EPYC).", "phonopy, phonon density of states from given force constants (4 atoms): 1 s on 4 vCPUs (Intel Xeon).", "phonopy, phonon dispersion from given force constants (4 atoms): 1 s on 4 vCPUs (Intel Xeon).", "Together these used 58 vCPU-minutes."]}}